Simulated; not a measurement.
{"formula": "BaSr5S6", "space_group": "C2/m", "property": "electronic permittivity and Born charges", "method": {"name": "HSE06 perturbation theory, with the ions held, on the structure from r²SCAN+rVV10", "program": "dft", "known_error": "In our tests of HSE06 on 19 crystals without moments, the electronic permittivity was typically 2% from the measured one, and at worst 35% too low."}, "notes": ["The indices and the reflectance, at normal incidence, hold well below the gap and above the vibrations, and the polarisability is by Clausius and Mossotti's relation. A single permittivity is a mean over directions, and the single index and the reflectance follow from the mean electronic permittivity. The principal indices are listed lowest first, and the birefringence is their spread.", "Tensors have x along a and y in the plane of a and b, and a Born tensor is that of the atom at its site's listed position, with a row for each direction of the field. An element's sites are numbered in the structure's order.", "The structure's stability wasn't tested in HSE06.", "The remaining notes are on the crystal's structure and ground state.", "The gap in r²SCAN+rVV10 is typically 20 to 30% too narrow, by our tests."], "caution": "Some of these results are doubtful; see the notes after them.", "structure": {"cell": {"a": 7.451, "b": 12.905, "c": 7.448, "beta": 109.5}, "sites": [["Ba", "2a", 0, 0, 0], ["Sr", "2d", 0, 0.5, 0.5], ["Sr", "4g", 0, 0.3331, 0], ["Sr", "4h", 0, 0.1661, 0.5], ["S", "4i", 0.2568, 0, 0.7447], ["S", "8j", 0.2441, 0.329, 0.7456]], "relaxed_in": "r²SCAN+rVV10", "starting_structure": "a calculated one from the Alexandria database"}, "values": {"electronic_permittivity": 4.22, "refractive_index": 2.05, "principal_refractive_indices": [2.052, 2.054, 2.056], "birefringence": 0.003, "reflectance_below_the_gap": 0.119, "electronic_polarisability_Å3_per_formula_unit": 41.7, "electronic_permittivity_tensor": [[4.23, 0, 0], [0, 4.22, 0], [0, 0, 4.21]], "born_charges_e": [{"site": "Ba", "mean": 2.56, "tensor": [[2.57, 0, 0.01], [0, 2.58, 0], [0, 0, 2.53]]}, {"site": "Sr1", "mean": 2.36, "tensor": [[2.36, 0, -0.05], [0, 2.38, 0], [-0.04, 0, 2.36]]}, {"site": "Sr2", "mean": 2.35, "tensor": [[2.35, 0, 0], [0, 2.34, 0], [0, 0, 2.38]]}, {"site": "Sr3", "mean": 2.37, "tensor": [[2.37, 0, 0.02], [0, 2.36, 0], [0.02, 0, 2.36]]}, {"site": "S1", "mean": -2.4, "tensor": [[-2.44, 0, 0.05], [0, -2.35, 0], [0.05, 0, -2.4]]}, {"site": "S2", "mean": -2.39, "tensor": [[-2.37, -0.04, -0.03], [-0.03, -2.42, -0.04], [-0.03, -0.04, -2.39]]}]}, "ground_state": {"method": "r²SCAN+rVV10", "program": "dft", "energy_above_hull_meV_per_atom": 11, "magnetic_order": "none"}, "notes_on_the_results": {"notes": ["Those differ slightly, which adds to the error of any difference between the runs, and can by itself fail a check.", "The field's k-mesh was a little too coarse. So HSE06's response is corrected by two thirds of the change that r²SCAN shows from that mesh to a converged one, since HSE06's electronic permittivity changed by about that share in our tests. Uncorrected, the mean electronic permittivity is 4.13."]}, "run_times": {"this_property": ["HSE06 single point (12 atoms, 8 k-points): 8 s on 16 vCPUs (AMD EPYC).", "HSE06 DFPT permittivity and Born charges with their ground state (12 atoms, 8 k-points): 2.7 min on 16 vCPUs (AMD EPYC).", "r²SCAN DFPT permittivity and Born charges with their ground state (12 atoms, 8 k-points): 97 s on 4 vCPUs (Intel Xeon).", "r²SCAN DFPT permittivity and Born charges with their ground state (12 atoms, 3×3×3 k-mesh, further k-points of its own for the field's response): 19 s on 16 vCPUs (AMD EPYC).", "Together these used 57 vCPU-minutes."]}}